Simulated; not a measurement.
{"formula": "Sr2Fe2O5", "space_group": "Pbam", "property": "relaxed structure and formation energy", "method": {"name": "r²SCAN+U (U = 2.5 eV on Fe)", "program": "dft", "known_error": "On oxides and halides with a U in our tests, it missed measured formation enthalpies by 0.03 eV per atom and volumes by 1% on average. Its competing phases and elements may have used any of our builds. Put on one zero, their energies agreed within 0.13 meV per atom in nine of ten, but about one magnetic run in fifty ended in another state."}, "notes": ["A learned potential took the relaxation's first steps, and DFT finished it. No distortion of lower symmetry was looked for, except any that an order of spins or orbitals brings, so the crystal may be unstable against one.", "The hull is built from a list of measured and predicted phases of these elements, in the same method. Most of those were relaxed by a learned potential and then loosely by DFT, which in a few left the potential's cell as it was.", "The energies of the metals with a U, and of O₂, F₂ and Cl₂, each have a shift that is fitted to measured formation enthalpies.", "A label such as O1 counts that element's sites, in the structure's order.", "The formation energy is relative to fcc Sr (ferromagnetic in r²SCAN, unlike the real metal; the moments lower that metal by about 8 meV per Sr atom), Fe's fitted energy and O₂'s fitted energy.", "Its gap is called direct or indirect in the zone of the magnetic cell, which is twice as large as the crystal's primitive cell and folds its bands.", "In our tests on oxides, the gap in r²SCAN with a U missed measured ones by 0.5 eV on average, and was about as often too wide as too narrow.", "r²SCAN+U can choose the wrong magnetic order, or give one to a crystal that really has none."], "values": {"formation_energy_eV_per_atom": -2.406, "energy_above_hull_meV_per_atom": 9, "band_gap_eV": 2.75, "gap_is_direct": false, "least_direct_gap_eV": 2.78, "density_g_per_cm3": 5.22, "volume_Å3_per_atom": 12.97, "magnetic_order": "antiferromagnetic", "kind_of_order_is_decided_in_this_method": true, "net_moment_μB_per_formula_unit": 0.0, "dimensions_of_bonding": 3, "is_polar": false, "nearest_neighbours_Å": {"Fe–O": 1.89, "Sr–O": 2.55}, "neighbours": {"Sr": "10 O at 2.55 to 3.02 Å", "Fe": "5 O at 1.89 to 2.01 Å [FeO₅ square pyramid]", "O1": "2 Fe at 2.01 Å (180° apart) and 4 Sr at 2.66 Å", "O2": "2 Fe at 1.95 Å (151° apart) and 4 Sr (2 at 2.55 to 2.65 and 2 at 3.01 to 3.02 Å)", "O3": "2 Fe at 1.89 and 2.00 Å (164° apart) and 4 Sr (2 at 2.60 and 2 at 2.82 Å)"}, "shortest_distances_of_other_pairs_Å": {"Sr–Fe": 3.25, "Sr–Sr": 3.76, "Fe–Fe": 3.77}, "lowest_mixture_of_other_formulas": [{"formula": "Sr3Fe2O6", "space_group": "I4/mmm", "share_of_atoms": 0.611, "formation_energy_eV_per_atom": -2.55, "structure_is_from": "the Materials Project"}, {"formula": "SrFe2O4", "space_group": "P2_1/c", "share_of_atoms": 0.389, "formation_energy_eV_per_atom": -2.159, "structure_is_from": "the Materials Project"}], "energy_above_that_mixture_meV_per_atom": -8}, "measured": ["Measured on Sr2Fe2O5 (Ima2): band gap 2.0 eV (film, optical transmission edge).", "Measured on Sr2Fe2O5 (Ima2): formation enthalpy -509.6 kcal/mol (298 K).", "Measured on Sr2Fe2O5 (Ima2): formation enthalpy -509.6 kcal/mol, or -2.455 eV/atom (298 K).", "Measured on Sr2Fe2O5 (Ima2): volume 13.57 Å³/atom (diffraction)."], "structure": {"cell": {"a": 5.613, "b": 11.023, "c": 3.774}, "sites": [["Sr", "4g", 0.2212, 0.1281, 0], ["Fe", "4h", 0.25, 0.8697, 0.5], ["O", "2b", 0, 0, 0.5], ["O", "4g", 0.1891, 0.4018, 0], ["O", "4h", 0.0397, 0.7363, 0.5]], "relaxed_in": "r²SCAN+U (U = 2.5 eV on Fe)", "before_relaxation": {"source": "a guess, made by putting other elements into another crystal's structure, and relaxing or resizing it with learned potentials", "space_group": "Pbam", "cell": {"a": 5.601, "b": 10.918, "c": 3.829}, "sites": [["Sr", "4g", 0.2218, 0.1295, 0], ["Fe", "4h", 0.2479, 0.8702, 0.5], ["O", "2b", 0, 0, 0.5], ["O", "4g", 0.1957, 0.3984, 0], ["O", "4h", 0.0423, 0.7341, 0.5]]}}, "notes_on_the_results": {"notes": ["Through its 10 O, Sr shares faces with 5 Sr and 4 Fe, edges with 1 Sr and 4 Fe, and corners with 10 Sr. Through its 5 O, Fe shares faces with 4 Sr, edges with 4 Sr, and corners with 5 Fe (Fe–O–Fe 151 to 180°).", "The crystal lies 9 meV per atom above another structure of this formula, one from the Materials Project in space group Pbcm. That structure has a formation energy of −2.415 eV per atom and 13.6 Å³ per atom, and is listed with 72 atoms in its primitive cell. On its own mesh of k-points, that structure's gap is 2.3 eV in r²SCAN+U (a full calculation may find another magnetic order, and a gap that differs by about 1 eV). The Materials Project or the COD lists a sample in that space group.", "The relaxed crystal is itself among the listed phases, one built by analogy with a form of Sr₂Mn₂O₅.", "Occupations of the d shells' natural orbitals, out of 1 for each spin, with U = 2.5 eV on Fe: Fe, majority 1.00 × 2, 0.99, 0.98 × 2 and minority 0.28, 0.25, 0.17, 0.12, 0.11."]}, "run_times": {"relaxation_and_ground_state": ["The learned potential PET-OMat, first guess at the structure, which DFT may not use (18 atoms): 11 s on 4 vCPUs (AMD EPYC).", "r²SCAN+U single point, 8 runs (18 atoms): from 13 s (80 k-points, light settings) to 26 s (80 k-points, spin-polarised, light settings) on 4 vCPUs (Intel Xeon), summing to 2.7 min.", "r²SCAN+U single point, 13 runs (spin-polarised): from 8 s (18 atoms, 80 k-points, light settings) to 38 s (36 atoms, 54 k-points, light settings) on 16 vCPUs, summing to 3.7 min.", "r²SCAN+U relaxation, 2 runs (spin-polarised): 20 s (18 atoms, 80 k-points, 6 steps) and 1.9 min (36 atoms, 24 k-points, 7 steps) on 16 vCPUs.", "r²SCAN+U single point with band energies, 3 runs (36 atoms, 90 k-points, spin-polarised): from 19 s (bands at 6 k-points) to 55 s (bands at 59 k-points) on 16 vCPUs (AMD EPYC), summing to 98 s.", "Together these used 2.2 vCPU-hours."]}}